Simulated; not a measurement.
{"formula": "RbAu3S2", "space_group": "P-3m1", "property": "band gap", "method": {"name": "HSE06, without phonons or spin–orbit coupling, but for the values that name the coupling", "program": "dft", "known_error": "In our tests on 150 semiconductors to which it gave 1 to 4 eV, HSE06 missed the measured gap by 0.3 eV on average, and was up to about 1 eV too narrow in ionic ones."}, "notes": ["HSE06's band edges were sought on its k-mesh, at points where the ground state's bands lie at or near their edges, and where its own levels pointed to a narrower gap. So a place that symmetry doesn't fix is usually taken from those bands, and is only rough.", "The change that spin–orbit coupling makes to the gap is from HSE06 made self-consistent with it.", "In our tests on 16 gaps under 4 eV, HSE06 with the coupling was 0.2 eV narrower than measured on average, and it can be 1 eV narrower in an ionic crystal.", "Coordinates of k are in the reciprocal axes of the conventional cell."], "structure": {"cell": {"a": 6.069, "c": 4.962}, "sites": [["Rb", "1a", 0, 0, 0], ["Au", "3f", 0.5, 0, 0.5], ["S", "2d", "1/3", "2/3", 0.1882]], "relaxed_in": "r²SCAN+rVV10", "starting_structure": "a calculated one, made by putting other elements into a structure from the Materials Project or the Crystallography Open Database and relaxing it with the learned potential PET-OMat"}, "values": {"band_gap_eV": 2.35, "gap_type": "indirect", "valence_top_at": "A", "conduction_bottom_at": "near k = (0, 0, 0.04)", "least_direct_gap_eV": 2.72, "least_direct_gap_at": "A", "band_gap_with_spin_orbit_eV": 2.1, "least_direct_gap_with_spin_orbit_eV": 2.38}, "ground_state": {"method": "r²SCAN+rVV10", "program": "dft", "energy_above_hull_meV_per_atom": 0, "band_gap_eV": 1.84, "band_gap_with_spin_orbit_eV": 1.67, "magnetic_order": "none"}, "run_times": {"this_property": ["HSE06 single point with band energies, 2 runs (6 atoms): 7 s (36 k-points, bands at 1 k-point) and 11 s (80 k-points, bands at 6 k-points) on 16 vCPUs (AMD EPYC).", "HSE06+SOC single point with band energies (6 atoms, 36 k-points, bands at 1 k-point): 34 s on 16 vCPUs (AMD EPYC).", "Together these used 14 vCPU-minutes."]}}